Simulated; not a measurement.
{"formula": "Ag2InAlTe4", "space_group": "I-4", "property": "band gap", "method": {"name": "HSE06, without phonons or spin–orbit coupling, but for the values that name the coupling", "program": "dft", "known_error": "In our tests on 80 compounds of Cu or Ag, HSE06 missed the measured gap by 0.35 eV on average, and was usually too narrow."}, "notes": ["The change that spin–orbit coupling makes to the gap is from HSE06 made self-consistent with it."], "structure": {"cell": {"a": 6.412, "c": 12.382}, "sites": [["Ag", "2a", 0, 0, 0], ["Ag", "2c", 0, 0.5, 0.25], ["In", "2b", 0, 0, 0.5], ["Al", "2d", 0, 0.5, 0.75], ["Te", "8g", 0.2373, 0.2584, 0.8693]], "relaxed_in": "r²SCAN+rVV10", "starting_structure": "a calculated one, made by putting other elements into a structure from the Materials Project or the Crystallography Open Database and relaxing it with the learned potential PET-OMat"}, "values": {"band_gap_eV": 1.52, "gap_type": "direct", "valence_top_at": "Γ", "conduction_bottom_at": "Γ", "least_direct_gap_eV": 1.52, "band_gap_with_spin_orbit_eV": 1.3, "least_direct_gap_with_spin_orbit_eV": 1.3}, "ground_state": {"method": "r²SCAN+rVV10", "program": "dft", "energy_above_hull_meV_per_atom": 0, "band_gap_eV": 1.09, "band_gap_with_spin_orbit_eV": 0.91, "magnetic_order": "none"}, "run_times": {"this_property": ["HSE06 single point with band energies (8 atoms, 75 k-points, bands at 3 k-points): 57 s on 16 vCPUs (AMD EPYC).", "HSE06 single point (8 atoms, 16 k-points): 11 s on 16 vCPUs (AMD EPYC).", "HSE06+SOC single point (8 atoms, 16 k-points): 53 s on 16 vCPUs (AMD EPYC).", "Together these used 32 vCPU-minutes."]}}